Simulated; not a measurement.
{"formula": "HfSn2", "space_group": "Cmcm", "property": "relaxed structure and formation energy", "method": {"name": "r²SCAN", "program": "dft", "known_error": "On alloys and other crystals with few anions or none in our tests, it missed measured formation enthalpies by 0.05 eV per atom and volumes by 1.5% on average. Its competing phases and elements may have used any of our builds. Put on one zero, their energies agreed within 0.13 meV per atom in nine of ten, but about one magnetic run in fifty ended in another state."}, "notes": ["A learned potential took the relaxation's first steps, and DFT finished it. No distortion of lower symmetry was looked for, except any that an order of spins or orbitals brings, so the crystal may be unstable against one.", "The values with spin–orbit coupling rest on a further run, with no atom moved. All the others leave it out.", "The hull is built from a list of measured and predicted phases of these elements, in the same method. Most of those were relaxed by a learned potential and then loosely by DFT, which in a few left the potential's cell as it was.", "In our tests the cohesive energies of 22 transition metals missed by 0.4 eV per atom on average, and a compound carries its elements' errors in proportion.", "The states at the Fermi level are averaged over about 0.1 eV.", "A label such as Sn1 counts that element's sites, in the structure's order.", "The formation energy is relative to hcp Hf and grey Sn.", "r²SCAN puts grey tin, the reference for Sn, about 0.1 eV per atom too far below white tin, the metal (against the real difference in Mehl et al., arXiv:2010.07168). So a metal's formation energy can be about 0.1 eV too high for each Sn atom, as our fit to measured intermetallics also finds, with a wide scatter. That changes its energy above the hull only where elemental Sn is a competing phase."], "values": {"formation_energy_eV_per_atom": -0.207, "energy_above_hull_meV_per_atom": 57, "cohesive_energy_eV_per_atom": 4.5, "band_gap_eV": 0.0, "states_at_fermi_level_per_eV_per_atom": 0.3, "unenhanced_sommerfeld_coefficient_mJ_per_K2_per_mol_of_atoms": 0.71, "density_g_per_cm3": 10.13, "volume_Å3_per_atom": 22.73, "magnetic_order": "none", "formation_energy_with_spin_orbit_eV_per_atom": -0.207, "band_gap_with_spin_orbit_eV": 0.0, "states_at_fermi_level_with_spin_orbit_per_eV_per_atom": 0.31, "dimensions_of_bonding": 3, "is_polar": false, "nearest_neighbours_Å": {"Sn–Sn": 2.94, "Hf–Sn": 3.0}, "neighbours": {"Hf": "10 Sn at 3.00 to 3.38 Å", "Sn1": "6 Sn (2 at 2.96, 2 at 3.55 and 2 at 3.57 Å) and 6 Hf (4 at 3.00 and 2 at 3.38 Å) [distorted cuboctahedron]", "Sn2": "8 Sn (4 at 2.94, 2 at 3.55 and 2 at 3.57 Å) and 4 Hf (2 at 3.09 and 2 at 3.11 Å) [distorted cuboctahedron]"}, "shortest_distances_of_other_pairs_Å": {"Hf–Hf": 3.88}, "lowest_mixture_of_other_formulas": [{"formula": "Hf5Sn4", "space_group": "P6_3/mcm", "share_of_atoms": 0.6, "formation_energy_eV_per_atom": -0.436, "structure_is_from": "the Materials Project"}, {"formula": "Sn", "share_of_atoms": 0.4}], "energy_above_that_mixture_meV_per_atom": 55}, "structure": {"cell": {"a": 4.135, "b": 15.732, "c": 4.192}, "sites": [["Hf", "4c", 0, 0.1037, 0.25], ["Sn", "4c", 0, 0.4336, 0.25], ["Sn", "4c", 0, 0.7499, 0.25]], "relaxed_in": "r²SCAN", "before_relaxation": {"source": "a calculated one from the Alexandria database", "space_group": "Cmcm", "cell": {"a": 4.167, "b": 15.566, "c": 4.255}, "sites": [["Hf", "4c", 0, 0.1015, 0.25], ["Sn", "4c", 0, 0.4323, 0.25], ["Sn", "4c", 0, 0.7503, 0.25]]}}, "notes_on_the_results": {"notes": ["The crystal lies 57 meV per atom above another structure of this formula, one from the Materials Project in space group P6_222. That structure has a formation energy of −0.264 eV per atom and 22.3 Å³ per atom, and is listed with 9 atoms in its primitive cell. On its own mesh of k-points, that structure's gap is zero in r²SCAN. The Materials Project or the COD lists a sample in that space group.", "The relaxed crystal is itself among the listed phases, one built by analogy with a form of HfGe₂.", "No lower state came from starting with parallel spins."]}, "run_times": {"relaxation_and_ground_state": ["The learned potential PET-MAD, first guess at the structure, which DFT may not use (6 atoms): 17 s on 4 vCPUs (AMD EPYC).", "r²SCAN single point, 5 runs (6 atoms): from 9 s (280 k-points, light settings) to 21 s (672 k-points) on 4 vCPUs (Intel Xeon), summing to 76 s.", "r²SCAN relaxation (6 atoms, 280 k-points, 5 steps): 19 s on 4 vCPUs (Intel Xeon).", "r²SCAN single point with band energies (6 atoms, 336 k-points, bands at 302 k-points): 8 s on 16 vCPUs (Intel Xeon).", "r²SCAN single point with density of states (6 atoms, 189 k-points, 1,512-point k-mesh for the density of states): 22 s on 4 vCPUs (Intel Xeon).", "r²SCAN+SOC single point with density of states (6 atoms, 189 k-points, 1,512-point k-mesh for the density of states): 28 s on 16 vCPUs (Intel Xeon).", "Together these used 19 vCPU-minutes."]}}